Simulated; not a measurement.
{"film": "TiN", "face": "TiN(100)", "precursor": "Ti(CH3CH(CH3)O)4", "co_reactants": ["NH3"], "about": "A calculated cycle of thermal atomic layer deposition (ALD), in growth on one face of the film itself, so it says nothing of nucleation on another material. Its values are calculated, and use a measurement only where they say so. The precursor and the process may never have been tried, and volatility wasn't calculated. * marks an adsorbed species, (g) a gas and (s) a solid. Formulas show which atoms are joined, and no multiple bonds.", "caveat": "In rev-vdW-DF2's tests of this slab with Cl, CO and an adatom, a finer k-mesh than the energies' moved an energy of adsorption by up to 0.03 eV (1.4%), a wider cell (where the site was the same) by 0.010 eV (0.5%), and more held layers by 0.12 eV (6.2%), where the percentages are of those energies' mean size. Its low work function can bring the program's warning of density in the vacuum, but 7.5 Å more vacuum moved the energies of NH₃, NH₂ and Br by under 0.001 eV (0.1% of their binding). Vibrations are taken on a rigid slab, so by the reduced mass the stretch of a bond to one of its N, other than H's, can be a quarter or more too low.", "series": ["Thermal ALD on TiN(100) with NH3, in which the metal's precursor changes", "Thermal ALD on TiN(100) from Ti(CH3CH(CH3)O)4, in which the co-reactant changes", "Thermal ALD from Ti(CH3CH(CH3)O)4 and NH3, in which the film or its face changes"], "conditions": "Ti(CH3CH(CH3)O)4 at 10 Pa for 2 s, then NH3 at 100 Pa for 10 s, each followed by 5 s in vacuum.", "method": {"slab": "The slab was cut from the crystal at rev-vdW-DF2's lattice (a = 4.230 Å), and is 6.4 Å thick, with its lowest 50% of atoms held and N and Ti outermost. In rev-vdW-DF2 it had the lowest surface energy of 6 endings with the film's own formula, of 6 low-index faces that aren't polar, each in its smallest cell.", "dft": "Plane-wave PAW DFT in our DFT code. Each adsorbed fragment and each step was calculated alone on a slab about 11 to 14 Å wide. Learned potentials proposed poses and paths, and rev-vdW-DF2 gave the structures and the adsorbates' harmonic vibrations. r²SCAN+rVV10, optB88-vdW and RPBE are single points on those. optB88-vdW is close kin to rev-vdW-DF2, so their agreement shows little. RPBE has no dispersion, and can leave a molecule unbound on those structures, which acts as a false barrier to its landing, so its kinetics means little for bulky precursors.", "network": "The steps were listed by rule: the loss of each ligand, the scissions of small fragments, chosen transfers of H and of ligands, and the ways to volatile products. A step outside that list may be faster. A metal complex or silane that any of our cycles doses is taken only in the pose in which it lands, even where a step makes it on the face. Some have a form that is lower by 0.2 to about 2 eV, so such a step can be far too slow. A larger ligand breaks down only by the one or two routes that a rough search with the learned potential PET-MAD found easiest, and takes H in one order. That choice matters: for one Ru precursor, adding other cycles' carbon fragments cut the growth 7 to 600 times, and the precursor's own deposition thousands of times. On a nitride the metal can also take one NH3, or a fragment of it, which may have fewer H as ligands leave. It keeps that while its other ligands leave in one assumed order. The metal and its N then join a nitride as at a kink, bare or with one adsorbed O, or in the further run with one halogen, and nitrides can grow in every run. No N bridges two adsorbed metal atoms, and the slab's own N can be bonded to, but leaves only by way of the solid. An amine or a hydrazine gives the metal N only by breaking on the face. For crowding, species with only N, H and the metal count as a co-reactant's, whichever reactant brought their N.", "rates": "Harmonic transition-state theory, on the adsorbates' own modes less a saddle's lowest, with those under 50 cm⁻¹ raised to that, and ideal gases with their full entropy. There's no tunnelling, and equivalent paths count once. Diffusion and a molecule's landing in its adsorbed state are assumed to have no barrier. An atom joins or leaves a solid, with no barrier, as a bare adatom. On a flat face a lone one usually lies well above the solid, so the last ligand may leave more easily at a real step or island. A metal atom can also do so with one of the face's O, as at a kink, and in a further run with one halogen. Either can give etching, which may or may not be real. Where DFT's layers of a compound film's own elements, or of Al or Zn, gather into islands, atoms also pass straight between those and the solids, which can speed etching as well as growth, though a step's values are a lone adatom's. Other atoms first have to leave theirs.", "simulation": "Our own mean-field rate equations, with 15 sites a nm² and nothing fitted to measurements, ran from the clean face for up to 100 cycles. Residues can go on building up for thousands, so even a growth that isn't marked as still changing may later fall, or stop. By-products never return, one with a metal, Si or B but no C or H leaves no faster than its vapour pressure in that functional allows (where it isn't also a reactant, and the calculated solids and 100 Pa of O2 can make it up; RPBE's is often many powers of ten above the others', and can give false etching), and the face keeps its structure. In a cycle, residues stay on top and block the face, and a solid that their chemical potentials favour is only noted. The precursor was also run by itself, on the steps that all its cycles on this face share, and once more with its metal's carbides, nitrides, oxides and phosphides free to grow and one atomic layer of the film within reach. Any carbon of its own can also become graphite, with no barrier, in a third such run, and in no other. In those three its own O, and its N except on a nitride, are crowded as its other fragments are. No other solid has a surface of its own, so the model can miss the growth of an oxide that ends a real window. The cycles ended sooner only where they repeated exactly, or were very slow to integrate. Any others are marked as still changing if their deposit varied by over 5% plus 0.005 atoms a nm² in the last 30, unless they swing. A swing's mean can depend on the time steps. The metal and each calculated compound of the film's two elements can grow, with no barrier to nucleation or to mixing, though a bare metal atom reaches a compound only through its pure solid, and one atomic layer of the earlier film can react in each cycle, or in the whole of a reactant's run by itself. Many windows rest on that depth. Bare foreign adatoms that are under 1e-20 a site name no solid, unless the face also holds islands of them, or bare carbon chains.", "crowding": "A fragment's binding weakens as in DFT's layers of it, or of one with the same two or more atoms other than H, and steeply beyond the densest, which a small cell can make too sharp for a large ligand. Any other, and NH3, is raised by the layer's spreading pressure times its van der Waals footprint, and if it's volatile by at most its binding. Any attraction in DFT's layers is left out, unless single atoms gather into islands. A gas with a calculated vapour pressure counts as volatile above 1e-4 Pa, a sharp switch that can itself start or stop the growth. Only this cycle's own layers lend their curves, so another cycle on this face may crowd the same fragment differently. A molecule that may lie on top of the layer takes almost no room, so one that evaporates slowly can pile up past a layer. A metal complex's saddle is raised as its reactants are, and any other by the mean of its two sides. There are no hydrogen bonds between unlike species, so NH3 and H2O are hindered too much. In 5678 of our rev-vdW-DF2 calculations of a fragment or a saddle in a layer of another, made after this rule was chosen, the mean rise was 0.52 eV, and 0.80 eV by this rule, whose mean error was 0.50 eV (77% of the rises' mean size). 40% of those layers were of O, CO, Cl or F, and 75% on pure metals. A full layer can jam, since a step's products need their whole size in it, which can give a false lack of growth. Growth can be very sensitive to those sizes: making one residue 7% smaller cut one cycle's a hundredfold, and giving fragments that differ only in H their own sizes, in place of one, moved some onsets by over 200 K, in several functionals alike. The model also assumes that H crowds only H, that bare metal atoms crowd only each other, that a co-reactant's own O, N, halogen, Si, B, Al or Zn species crowd only each other (but for O beside a halide or oxide precursor), and that all the rest crowd each other. In DFT's layers those groups do crowd each other. The assumption stands in for a real layer's defects and for reactions on top of it, so the groups' amounts can add up to more than a real face holds. One further run has a single group. Where a layer was calculated in two cells, and its lone fragment binds more strongly in the wider one than in the narrower, that gain is left out, as is any smaller repulsion."}, "checks_against_measurements": ["This model missed our pass mark against published processes (70% of each outcome right, and temperatures within 50 K, better than guessing their median and 75% in order). So did an earlier version, whose cases guided its changes. It ran at its own doses, on flat faces, and is fitted to no case, but wasn't built blind to any. Growth counted, self-limited or not, at any temperature that the paper tried, unless one foreign solid stayed favoured. The figures are rev-vdW-DF2's. Its new cases are too few for a pass. Of 6 processes that grew the metal, it grew it in 3, but all of those are just old cases with one more dose. In 6 that grew an oxide or a nitride, it grew no metal, but nothing else either. For 7 precursors, its temperatures of decomposition were a mean 219 K from the published ones (42% of the absolute temperature; +162 K with its sign), or 120 K (23%; +40 K) if their carbon can become graphite, against 85 K for guessing their median. Many of the published ones are only upper bounds, and one is disputed. On the old cases, which are no test of the changes, it grew the metal in 19 of the 24 that did (RPBE in 4, and rev-vdW-DF2 in 2 if every adsorbate crowds every other), and wrongly in 3 of the 11 that didn't. It was off by 78 K (16%; +58 K) in 18 lowest reported temperatures of growth, against 47 K for guessing, and by 267 K (50%; +255 K) in 8 of decomposition, or 126 K (24%; +37 K) with graphite, against 86 K. Temperatures outside 50 to 650 °C count as those ends, and without graphite 9 of the 15 precursors didn't decompose below 650 °C. Most of the processes that grew the metal burn the ligands of Ru, Rh or Ir, and none confirms the model's growth from a chloride, or of a silicide or an aluminide.", "The model also missed our pass mark on published processes for Co, Cu, Ni, Pt, W and four nitrides, with no silicide or aluminide among them. They were listed beforehand, but the model was then changed after runs on closely related cycles, and a few weren't calculated. In rev-vdW-DF2 it grew the metal in 13 of 15 that did (7 if every adsorbate crowds every other, and 4 in RPBE), though two of those were only a Cu precursor's own decomposition. The count stayed at 13 until more of nitrogen's steps were added, which made it 14, but that came after these results had been seen, so the gain is no test. It grew the metal in just 2 of 12 more that had been set aside as poorer tests. It grew a conducting nitride in 2 of 10 that did, and only from 450 °C. Of 28 that gave an oxide, another nitride or nothing, it wrongly grew the conductor in 11 (4 with that crowding), and nothing in 14. With O₂ or O₃ as the only co-reactant, all 12 processes of Co, Cu, Ni and W really gave oxides, but it gave the metal in 7. It was off by a mean 122 K (23% of the absolute temperature; +89 K with its sign) in 11 lowest reported temperatures of growth, most of all on the nitrides, against 79 K for guessing their median. In 11 temperatures of decomposition, many only bounds and none on Cu or Ni, it was off by 264 K (51%; +264 K), or 135 K (26%; +84 K) with graphite, against 66 K. Those figures count as 650 °C the 2 that didn't grow below that, and the 7 that didn't decompose (1 with graphite).", "Against the tabulated enthalpies of 26 whole reactions of 12 precursors (halides, carbonyls and RuO₄), for each molecule of precursor, the mean absolute error was 1.57 eV (47% of the mean size) in rev-vdW-DF2, 1.59 (47%) in r²SCAN+rVV10, 1.94 (57%) in optB88-vdW and 1.76 (52%) in RPBE. Every one was too far uphill in every method, so the methods' spread doesn't show this error. VASP repeated three of them in all but RPBE, and was a further 0.05 to 0.36 eV uphill (2% to 13% of the error). In rev-vdW-DF2, 93 differences between them of over 0.3 eV (5.1 on average) were 15% off, and 95% had the right sign. So rev-vdW-DF2 missed our pass mark (0.5 eV and 15%). For 3 that burn two precursors' ligands, the mean absolute error was 5.53 eV (8.9% of the mean size) in rev-vdW-DF2, 4.46 (7.1%) in r²SCAN+rVV10, 5.67 (9.1%) in optB88-vdW and 4.88 (7.8%) in RPBE. So rev-vdW-DF2 missed our pass mark (the same).", "Against 15 barriers of small molecules on Ru, Rh, Ir and NiAl, derived from measurements (three are those of functionals that match molecular beams, one of them RPBE), the mean absolute error was 0.41 eV (46% of the mean size) in rev-vdW-DF2, 0.50 (55%) in r²SCAN+rVV10, 0.35 (39%) in optB88-vdW and 0.16 (18%) in RPBE. On average rev-vdW-DF2 put the 7 from the gas 0.56 eV (77%) too low, the 5 splittings on the surface 0.29 eV (31%) too low and the 3 recombinations 0.28 eV (22%) too high. In rev-vdW-DF2, 29 differences between them of over 0.2 eV (0.87 on average) were 58% off, and 86% had the right sign. So rev-vdW-DF2 missed our pass mark (0.2 eV and 25%, with differences under 50% off and 85% right in sign). RPBE met it. Trends between faces are barely tested. No measured case had a halogen, a precursor or a large ligand, or was on Mo or a silicide.", "Against 9 binding energies of H, O and small molecules on Ru, Rh and Ir, derived from measurements, the mean absolute error was 0.33 eV (29% of the mean size) in rev-vdW-DF2, 0.49 (43%) in r²SCAN+rVV10, 0.33 (29%) in optB88-vdW and 0.29 (25%) in RPBE. In rev-vdW-DF2, all of them were too strong. RPBE's error is mostly that of NH₃ and two alkanes, which it binds too weakly or not at all. In rev-vdW-DF2, 7 differences between them of over 0.2 eV (0.61 on average) were 25% off, and 100% had the right sign. So rev-vdW-DF2 missed our pass mark (0.2 eV and 25%, with differences under 50% off and 85% right in sign). Trends between faces are barely tested. No measured case had a halogen, a precursor or a large ligand, or was on Mo or a compound."], "this_network": {"fragments": 103, "steps": {"with a saddle": 198, "with no saddle on their lowest proposed path": 5, "with an estimated top": 3}, "layers": 18}, "how_steps_are_given": "Each functional's list is the reaction energy and the barrier (electronic, in eV), and log10 of the rate constant per second at 200, 300 and 400 °C. All are for the bare face, and count from reactants that lie apart, so crowding changes them. A rate is the constant times each reactant's coverage, and a landing's is for one site at its dose's pressure. The bonds and the prefactor are rev-vdW-DF2's, and the prefactor goes with the electronic barrier at 300 °C. The lists of fastest steps rank only scissions, chosen transfers and desorption, and not additions or most other reverse steps, which may be faster.", "cycle": {"simulation": "rev-vdW-DF2's at 425 °C", "outcome": "self-limited growth", "its last cycle's balance for each Ti atom, to two figures, without traces but with side reactions, which an endless supply of gas can make huge": "Ti(CH3CH(CH3)O)4(g) + 1.2 NH3(g) → TiN(s) + 3 CH3C(CH3)O(g) + 0.37 CH3CH2CH3(g) + 0.63 CH3CHCH2(g) + 2.5 H2(g) + 0.12 N2(g) + H2O(g)", "route": "One closed route along that cycle's net flows, for one unit of TiN. Others run beside it, so its net reaction needn't be the balance.", "net": {"reaction": "Ti(CH3CH(CH3)O)4(g) + NH3(g) → TiN(s) + 3 CH3C(CH3)O(g) + CH3CH2CH3(g) + 3/2 H2(g) + H2O(g)", "electronic energy, and free energy at 200, 300 and 400 °C with each gas at 1 bar, in eV": {"rev-vdW-DF2": [2.72, -1.17, -1.86, -2.53], "r²SCAN+rVV10": [3.05, -0.84, -1.52, -2.2], "optB88-vdW": [2.88, -1.01, -1.7, -2.37], "RPBE": [2.15, -1.75, -2.43, -3.11]}, "agreement": "The functionals agree on the sign at 300 °C, where they differ by up to 0.91 eV, or 48% of its mean size."}, "doses": [{"dose": "Ti(CH3CH(CH3)O)4", "sum": "Ti(CH3CH(CH3)O)4(g) → TiO(CH3CH(CH3)O)2* + CH3C(CH3)O(g) + CH3CH2CH3(g)", "steps": [{"step": "Ti(CH3CH(CH3)O)4(g) → Ti(CH3CH(CH3)O)4*", "rev-vdW-DF2": [-3.91, 0.0, 3.7, 3.6, 3.6], "r²SCAN+rVV10": [-4.61, 0.0, 3.7, 3.6, 3.6], "optB88-vdW": [-4.37, 0.0, 3.7, 3.6, 3.6], "RPBE": [-0.33, 0.0, -3.4, -3.9, -4.2]}, {"step": "Ti(CH3CH(CH3)O)4* → TiO(CH3CH(CH3)O)3* + CH3CHCH3*", "rev-vdW-DF2": [-0.27, 1.17, 2.6, 4.6, 6.0], "r²SCAN+rVV10": [-0.52, 1.16, 2.7, 4.6, 6.0], "optB88-vdW": [-0.32, 1.12, 3.0, 5.0, 6.3], "RPBE": [-0.64, 1.14, 2.9, 4.8, 6.2], "bonds_at_the_saddle": "C–O 2.09 Å", "log10_prefactor": 14.8}, {"step": "TiO(CH3CH(CH3)O)3* → TiO(CH3CH(CH3)O)2* + CH3CH(CH3)O*", "rev-vdW-DF2": [0.92, 1.43, -2.2, 0.4, 2.3], "r²SCAN+rVV10": [1.03, 1.54, -3.3, -0.5, 1.5], "optB88-vdW": [0.98, 1.42, -2.1, 0.5, 2.3], "RPBE": [0.32, 1.35, -1.4, 1.1, 2.9], "bonds_at_the_saddle": "Ti–O 3.60 Å", "log10_prefactor": 13.0}, {"step": "CH3CH(CH3)O* → CH3C(CH3)O* + H*", "rev-vdW-DF2": [1.31, 1.33, 0.1, 2.3, 3.9], "r²SCAN+rVV10": [1.14, 1.38, 0.2, 2.6, 4.3], "optB88-vdW": [1.21, 1.32, 0.9, 3.2, 4.7], "RPBE": [1.56, 1.56, -2.5, 0.2, 2.1], "bonds_at_the_saddle": "C–H 2.51 Å", "log10_prefactor": 14.1}, {"step": "CH3C(CH3)O* → CH3C(CH3)O(g)", "rev-vdW-DF2": [0.96, 0.96, 8.7, 10.4, 11.5], "r²SCAN+rVV10": [1.32, 1.32, 4.9, 7.2, 8.8], "optB88-vdW": [1.14, 1.14, 6.7, 8.8, 10.1], "RPBE": [-0.02, 0.0, 13.0, 13.1, 13.1], "log10_prefactor": 18.8}, {"step": "CH3CHCH3* + H* → CH3CH2CH3*", "rev-vdW-DF2": [-1.07, 0.38, 8.1, 8.9, 9.5], "r²SCAN+rVV10": [-0.82, 0.6, 5.8, 7.0, 7.9], "optB88-vdW": [-0.97, 0.55, 6.4, 7.5, 8.3], "RPBE": [-1.31, 0.48, 7.1, 8.1, 8.8], "bonds_at_the_saddle": "C–H 1.65 Å", "log10_prefactor": 12.3}, {"step": "CH3CH2CH3* → CH3CH2CH3(g)", "rev-vdW-DF2": [0.35, 0.35, 12.1, 12.6, 12.9], "r²SCAN+rVV10": [0.43, 0.43, 11.3, 11.9, 12.3], "optB88-vdW": [0.45, 0.45, 11.1, 11.7, 12.2], "RPBE": [-0.23, 0.0, 13.0, 13.1, 13.1], "log10_prefactor": 15.7}]}, {"dose": "NH3", "sum": "TiO(CH3CH(CH3)O)2* + NH3(g) → TiN(s) + 2 CH3C(CH3)O(g) + 3/2 H2(g) + H2O(g)", "steps": [{"step": "TiO(CH3CH(CH3)O)2* → TiO(CH3CH(CH3)O)* + CH3CH(CH3)O*", "rev-vdW-DF2": [1.24, 1.98, -8.4, -4.7, -2.2], "r²SCAN+rVV10": [1.2, 1.98, -8.4, -4.7, -2.2], "optB88-vdW": [1.21, 1.92, -7.8, -4.2, -1.8], "RPBE": [1.07, 2.05, -9.1, -5.3, -2.7], "bonds_at_the_saddle": "Ti–O 3.40 Å", "log10_prefactor": 12.7}, {"step": "TiO(CH3CH(CH3)O)* → TiO* + CH3CH(CH3)O*", "rev-vdW-DF2": [1.43, 1.85, -6.8, -3.4, -1.0], "r²SCAN+rVV10": [1.52, 1.96, -7.9, -4.3, -1.7], "optB88-vdW": [1.43, 1.86, -6.8, -3.4, -1.0], "RPBE": [1.29, 1.83, -6.6, -3.2, -0.8], "bonds_at_the_saddle": "Ti–O 3.62 Å", "log10_prefactor": 12.9}, {"step": "CH3CH(CH3)O* → CH3C(CH3)O* + H*", "times": "2", "values": "as above"}, {"step": "CH3C(CH3)O* → CH3C(CH3)O(g)", "times": "2", "values": "as above"}, {"step": "NH3(g) → NH3*", "rev-vdW-DF2": [-0.86, 0.0, 5.3, 5.2, 5.2], "r²SCAN+rVV10": [-0.93, 0.0, 5.3, 5.2, 5.2], "optB88-vdW": [-0.89, 0.0, 5.3, 5.2, 5.2], "RPBE": [-0.37, 0.0, 5.3, 5.2, 5.2]}, {"step": "TiO* → Ti(s) + O*, as at a kink, with no saddle by assumption", "reaction_energy_eV": {"rev-vdW-DF2": 0.08, "r²SCAN+rVV10": -0.1, "optB88-vdW": 0.05, "RPBE": -0.38}}, {"step": "2 H* → H2*", "times": "3/2", "rev-vdW-DF2": [-0.61, 0.27, 9.3, 9.9, 10.3], "r²SCAN+rVV10": [-0.36, 0.49, 7.0, 8.0, 8.7], "optB88-vdW": [-0.51, 0.43, 7.6, 8.5, 9.1], "RPBE": [-0.54, 0.39, 8.1, 8.9, 9.4], "bonds_at_the_saddle": "H–H 1.19 Å", "log10_prefactor": 12.3}, {"step": "H2* → H2(g)", "times": "3/2", "rev-vdW-DF2": [0.12, 0.12, 13.0, 13.1, 13.1], "r²SCAN+rVV10": [0.17, 0.17, 12.6, 12.7, 12.8], "optB88-vdW": [0.13, 0.13, 13.0, 13.1, 13.1], "RPBE": [-0.07, 0.0, 13.0, 13.1, 13.1], "log10_prefactor": 14.1}, {"step": "NH3* → NH2* + H*", "times": "2", "rev-vdW-DF2": [0.78, 1.06, 2.4, 4.1, 5.2], "r²SCAN+rVV10": [0.55, 1.03, 2.7, 4.3, 5.4], "optB88-vdW": [0.64, 1.08, 2.1, 3.8, 5.0], "RPBE": [0.67, 1.1, 1.9, 3.7, 4.9], "bonds_at_the_saddle": "N–H 1.51 Å", "log10_prefactor": 13.3}, {"step": "2 NH2* → NH3* + NH*", "rev-vdW-DF2": [0.42, 0.42, 8.0, 8.9, 9.6], "r²SCAN+rVV10": [0.51, 0.51, 7.0, 8.1, 8.9], "optB88-vdW": [0.43, 0.43, 7.8, 8.8, 9.5], "RPBE": [0.42, 0.46, 7.8, 8.5, 9.0], "bonds_at_the_saddle": "N–H 1.29 Å, N–H 1.34 Å", "log10_prefactor": 12.6}, {"step": "NH2* + NH* → NH3* + N*", "rev-vdW-DF2": [0.68, 0.83, 3.1, 4.5, 5.5], "r²SCAN+rVV10": [0.97, 1.08, 0.4, 2.3, 3.6], "optB88-vdW": [0.91, 1.07, 0.5, 2.4, 3.7], "RPBE": [1.06, 1.3, -1.9, 0.4, 2.0], "bonds_at_the_saddle": "N–H 1.23 Å, N–H 1.40 Å", "log10_prefactor": 11.8}, {"step": "NH3* + O* → NH2* + OH*", "note": "Its lowest proposed path had no saddle. Any further barrier is the height of a pose on that path over the lowest one.", "rev-vdW-DF2": [0.22, 0.22, 11.9, 12.2, 12.5], "r²SCAN+rVV10": [0.14, 0.14, 12.7, 12.9, 13.0], "optB88-vdW": [0.22, 0.22, 11.9, 12.2, 12.3], "RPBE": [0.26, 0.26, 11.0, 11.2, 11.5], "log10_prefactor": 14.1}, {"step": "Ti(s) + N* → TiN(s)", "reaction_energy_eV": {"rev-vdW-DF2": -4.82, "r²SCAN+rVV10": -5.01, "optB88-vdW": -4.89, "RPBE": -4.43}}, {"step": "OH* + H* → H2O*", "rev-vdW-DF2": [0.07, 0.48, 6.6, 7.6, 8.2], "r²SCAN+rVV10": [0.32, 0.71, 4.2, 5.6, 6.6], "optB88-vdW": [0.23, 0.66, 4.8, 6.1, 7.0], "RPBE": [0.17, 0.63, 5.0, 6.3, 7.1], "bonds_at_the_saddle": "O–H 1.31 Å", "log10_prefactor": 11.8}, {"step": "H2O* → H2O(g)", "rev-vdW-DF2": [0.61, 0.61, 9.5, 10.4, 11.1], "r²SCAN+rVV10": [0.72, 0.72, 8.4, 9.5, 10.3], "optB88-vdW": [0.64, 0.64, 9.2, 10.2, 10.8], "RPBE": [0.19, 0.19, 13.0, 13.1, 13.1], "log10_prefactor": 15.8}]}]}, "competing_reactions": {"fastest_steps_of_each_reactant_and_ligand": {"Ti(CH3CH(CH3)O)4*": [{"step": "Ti(CH3CH(CH3)O)4* → TiO(CH3CH(CH3)O)3* + CH3CHCH3*", "values": "as above"}, {"step": "Ti(CH3CH(CH3)O)4* → Ti(CH3CH(CH3)O)3* + CH3CH(CH3)O*", "rev-vdW-DF2": [1.26, 1.59, -2.9, 0.0, 2.0], "r²SCAN+rVV10": [1.48, 1.73, -4.4, -1.2, 1.0], "optB88-vdW": [1.37, 1.6, -3.1, -0.1, 1.9], "RPBE": [0.16, 1.29, 0.2, 2.6, 4.2], "bonds_at_the_saddle": "Ti–O 3.66 Å", "log10_prefactor": 13.9}, {"step": "Ti(CH3CH(CH3)O)4* + H* → Ti(CH3CH(CH3)O)3* + CH3CH(CH3)OH*", "note": "Its top is the highest of several saddles.", "rev-vdW-DF2": [1.48, 1.64, -4.9, -1.5, 0.8], "r²SCAN+rVV10": [1.95, 2.01, -8.8, -4.8, -2.0], "optB88-vdW": [1.73, 1.78, -6.4, -2.8, -0.2], "RPBE": [0.42, 1.14, 0.4, 2.9, 4.5], "bonds_at_the_saddle": "Ti–O 3.91 Å, O–H 0.99 Å", "log10_prefactor": 12.9}, {"step": "Ti(CH3CH(CH3)O)4* → Ti(CH3CH(CH3)O)4(g)", "rev-vdW-DF2": [3.91, 3.91, -18.0, -10.8, -5.8], "r²SCAN+rVV10": [4.61, 4.61, -25.4, -16.9, -11.0], "optB88-vdW": [4.37, 4.37, -22.9, -14.9, -9.3], "RPBE": [0.33, 0.33, 13.0, 13.1, 13.1], "log10_prefactor": 23.6}], "NH3*": [{"step": "NH3* + NH* → 2 NH2*", "rev-vdW-DF2": [-0.42, 0.0, 13.0, 13.1, 13.1], "r²SCAN+rVV10": [-0.51, 0.0, 13.0, 13.1, 13.1], "optB88-vdW": [-0.43, 0.0, 13.0, 13.1, 13.1], "RPBE": [-0.42, 0.04, 12.9, 12.7, 12.5], "bonds_at_the_saddle": "N–H 1.29 Å, N–H 1.34 Å", "log10_prefactor": 13.1}, {"step": "NH3* + O* → NH2* + OH*", "values": "as above"}, {"step": "NH3* + N* → NH2* + NH*", "rev-vdW-DF2": [-0.68, 0.15, 11.6, 11.6, 11.6], "r²SCAN+rVV10": [-0.97, 0.11, 12.0, 12.0, 11.9], "optB88-vdW": [-0.91, 0.16, 11.4, 11.5, 11.5], "RPBE": [-1.06, 0.24, 10.6, 10.8, 11.0], "bonds_at_the_saddle": "N–H 1.23 Å, N–H 1.40 Å", "log10_prefactor": 12.9}, {"step": "NH3* → NH3(g)", "rev-vdW-DF2": [0.86, 0.86, 7.0, 8.4, 9.3], "r²SCAN+rVV10": [0.93, 0.93, 6.2, 7.7, 8.8], "optB88-vdW": [0.89, 0.89, 6.7, 8.1, 9.1], "RPBE": [0.37, 0.37, 12.2, 12.7, 13.0], "log10_prefactor": 15.9}, {"step": "NH3* → NH2* + H*", "values": "as above"}], "CH3CH(CH3)O*": [{"step": "CH3CH(CH3)O* + NH3* → CH3CH(CH3)OH* + NH2*", "rev-vdW-DF2": [1.0, 1.0, 2.5, 4.4, 5.8], "r²SCAN+rVV10": [1.02, 1.02, 2.3, 4.3, 5.6], "optB88-vdW": [1.01, 1.01, 2.5, 4.4, 5.8], "RPBE": [0.93, 0.93, 3.3, 5.1, 6.0], "bonds_at_the_saddle": "N–H 1.63 Å, O–H 1.08 Å", "log10_prefactor": 13.2}, {"step": "CH3CH(CH3)O* → CH3C(CH3)O* + H*", "values": "as above"}, {"step": "CH3CH(CH3)O* → CH3CHCH3* + O*", "rev-vdW-DF2": [0.35, 1.81, -4.0, -0.8, 1.5], "r²SCAN+rVV10": [0.13, 1.75, -3.4, -0.3, 2.0], "optB88-vdW": [0.2, 1.7, -2.9, 0.1, 2.3], "RPBE": [0.31, 1.56, -1.4, 1.4, 3.4], "bonds_at_the_saddle": "C–O 2.30 Å", "log10_prefactor": 15.1}]}, "the_precursor_alone": {"about": "One dose and purge of the precursor on the clean face at 400 °C, in rev-vdW-DF2's simulation.", "gases_given_off_less_taken_up_per_nm2": {"Ti(CH3CH(CH3)O)4(g)": -1.8, "CH3C(CH3)O(g)": 1.7, "CH3CHCH2(g)": 1.0, "H2(g)": 1.0, "CH3CH2CH3(g)": 0.71, "CH3CH(CH3)OH(g)": 0.031}, "left_on_each_nm2": {"TiO(CH3CH(CH3)O)2*": 1.7}, "one_of_its_routes": "Ti(CH3CH(CH3)O)4(g) → TiO(CH3CH(CH3)O)2* + CH3C(CH3)O(g) + CH3CH2CH3(g)", "steps": [{"step": "Ti(CH3CH(CH3)O)4(g) → Ti(CH3CH(CH3)O)4*", "values": "as above"}, {"step": "Ti(CH3CH(CH3)O)4* → TiO(CH3CH(CH3)O)3* + CH3CHCH3*", "values": "as above"}, {"step": "TiO(CH3CH(CH3)O)3* → TiO(CH3CH(CH3)O)2* + CH3CH(CH3)O*", "values": "as above"}, {"step": "CH3CH(CH3)O* → CH3C(CH3)O* + H*", "values": "as above"}, {"step": "CH3C(CH3)O* → CH3C(CH3)O(g)", "values": "as above"}, {"step": "CH3CHCH3* + H* → CH3CH2CH3*", "values": "as above"}, {"step": "CH3CH2CH3* → CH3CH2CH3(g)", "values": "as above"}]}, "by_thermodynamics": {"about": "Each reactant's most favourable overall reaction by itself or with the film, whatever its rate, among the calculated solids and this network's gases, by rev-vdW-DF2's free energy at 300 °C.", "Ti(CH3CH(CH3)O)4": {"reaction": "TiN(s) + Ti(CH3CH(CH3)O)4(g) → 2 TiO2(s) + 5 C(s) + 1/2 N2(g) + 7 CH4(g)", "electronic energy, and free energy at 200, 300 and 400 °C with each gas at 1 bar, in eV": {"rev-vdW-DF2": [-5.05, -9.42, -10.19, -10.95], "r²SCAN+rVV10": [-5.59, -9.96, -10.73, -11.49], "optB88-vdW": [-5.42, -9.79, -10.56, -11.32], "RPBE": [-4.94, -9.31, -10.08, -10.84]}, "agreement": "The functionals agree on the sign at 300 °C, where they differ by up to 0.65 eV, or 6% of its mean size."}, "NH3": {"reaction": "NH3(g) → 3/2 H2(g) + 1/2 N2(g)", "electronic energy, and free energy at 200, 300 and 400 °C with each gas at 1 bar, in eV": {"rev-vdW-DF2": [0.84, -0.01, -0.12, -0.24], "r²SCAN+rVV10": [0.99, 0.14, 0.03, -0.09], "optB88-vdW": [0.77, -0.08, -0.19, -0.31], "RPBE": [0.8, -0.05, -0.16, -0.28]}, "agreement": "The functionals disagree on the sign at 300 °C, where they differ by up to 0.22 eV, or 176% of its mean size."}}, "decomposition_in_the_gas": {"method": "Single points in Gaussian bases in our DFT code, on PBE0-D3(BJ) structures, for the single steps that a search with the learned potential OrbMol-v2 found likeliest. Saddles have transition-state theory's rates, and bonds that break without one a ceiling, from rejoining at every collision. The rates are for 10 Pa of the vapour in 100 Pa of N2, and are forward ones alone, so less is lost where the products rejoin. Surfaces, chains and routes of several steps aren't counted, and can be far faster. Against 5 measured rates of silanes' and aluminium alkyls' eliminations at high pressure, the rates were off by a mean factor of 18.1 in ωB97M-V, 19.8 in PBE0-D3(BJ) and 86.0 in r²SCAN-D4. As free-energy barriers, in ωB97M-V, 8 differences between them of over 0.2 eV (0.68 on average) were 29% off, and 100% had the right sign. So ωB97M-V missed our pass mark (tenfold, with differences under 50% off and 85% right in sign). No transition metal's rate was checked, nor the slowing at low pressure. These rates aren't in the simulation.", "Ti(CH3CH(CH3)O)4": {"fastest_at_400_°C": "Ti(CH3CH(CH3)O)4 → TiH(CH3CH(CH3)O)3 + CH3C(CH3)O", "log10 of the calculated channels' forward rate per second at 200, 300 and 400 °C": {"ωB97M-V": [-7.2, -3.5, -0.9], "PBE0-D3(BJ)": [-8.4, -4.5, -1.8], "r²SCAN-D4": [-7.6, -3.8, -1.2], "ωB97M(2)": [-7.8, -4.0, -1.3]}}, "NH3": {"fastest_at_400_°C": "NH3 → NH2 + H", "log10 of a ceiling on the calculated channels' forward rate per second at 200, 300 and 400 °C": {"ωB97M-V": [-38.2, -29.6, -23.6], "PBE0-D3(BJ)": [-36.8, -28.6, -22.7], "r²SCAN-D4": [-36.3, -28.1, -22.3], "ωB97M(2)": [-38.4, -29.8, -23.8], "CCSD(T)": [-37.9, -29.4, -23.5]}}}}, "simulated_growth": {"about": "Simulated every 25 °C. Growth is the metal's atoms a nm² in the last cycle, and counts from 0.15. It's unlimited, as in chemical vapour deposition, if it's over 30 or if a dose of the precursor by itself still deposits over a quarter as much after 200 to 1,900 s of it, on the shared steps, which lack any traps or routes that this cycle's add. That deposit may then still be changing, by tenfold or more. What one reactant deposits otherwise is named at about that share, and etching is a net loss of the metal. Such rates assume an endless supply of gas. Self-limited growth needn't be saturated, since the cycle may clear the residues that stop a reactant by itself. A window is where growth is self-limited, the metal's share of the deposit is within 9 at.% of the film's, the precursor doesn't go on depositing with its residues, and no foreign solid is named. One is named only if it's favoured at the end of every dose (in unlimited growth, of the precursor's), among the elements and the incomplete set of compounds, nearly all binary, that were calculated. The face also has to hold over one atom a nm² of each of its foreign elements, even if only in whole ligands, so a solid may be favoured within a window too. Of several, the one that gains most for each of its atoms is named, though another may be more stable. All four functionals put every checked deposition from a halide, a carbonyl or RuO4 too far uphill, by about half of its enthalpy's mean size, so a lack of growth, or etching, may be false even where they agree.", "doubt": "On a nitride the model has only some of the states through which a real cycle may run, and the metal has to lose its halogens and organic ligands before it joins the film. That can decide the outcome, so a lack of growth may be false. Any metal from the precursor by itself grows at this compound face's rates, though it would soon cover the face, so such growth may be false. The precursor's carbon has no sink in the model's main runs, so any that stays shuts the face, and limits the growth by assumption. A lack of deposition by the precursor alone, or a window's upper end, is therefore no sign that it's stable. In the other limit, if its carbon can also become graphite with no barrier, which may be too easy, the precursor alone first goes on depositing at 450 °C in rev-vdW-DF2. Only bare C atoms and chains become graphite, so any other fragments can jam the face, and delay that by over 100 K.", "rev-vdW-DF2": {"°C": [100, 150, 200, 250, 300, 350, 400], "Ti in a cycle": [0, 0, 0, 0, 0, 0, 0.038], "N in a cycle": [0, 0, 0, 0, 0, 0, 0.038], "Ti from the precursor alone, with no sink for its carbon": [0, 0, 0, 0, 0, 0, 0], "Ti from the precursor alone, if its residues can form solids, and its carbon graphite, with no barrier": [0, 0, 0, 0, 0, 0, 0], "C left in broken ligands by its first dose": [0.91, 0, 0, 0, 0, 0, 0], "at_400_°C_where_the_cycles_give_no_growth": {"left_on_each_nm2": {"TiO(CH3CH(CH3)O)2*": 1.9}, "most_limiting_step": "CH3CH(CH3)O* → CH3C(CH3)O* + H*, in the dose and purge of NH3. Its barrier on the bare face is 1.33 eV. Made ten times faster both ways, it raises the growth a few cycles later from 0.038 to 0.1, the most of 17 tried that pile up no residue. Over the last 20 of 200 more cycles the mean growth is 0.1 with that haste, and 0.038 without."}}, "r²SCAN+rVV10": {"°C": [100, 150, 200, 250, 300, 350, 400], "Ti in a cycle": [0, 0, 0, 0, 0, 0, 0.028], "N in a cycle": [0, 0, 0, 0, 0, 0, 0.028], "Ti from the precursor alone, with no sink for its carbon": [0, 0, 0, 0, 0, 0, 0], "Ti from the precursor alone, if its residues can form solids, and its carbon graphite, with no barrier": [0, 0, 0, 0, 0, 0, 0], "C left in broken ligands by its first dose": [2.5, 0, 0, 0, 0, 0, 0], "at_400_°C_where_the_cycles_give_no_growth": {"left_on_each_nm2": {"TiO(CH3CH(CH3)O)2*": 1.8, "TiO(CH3CH(CH3)O)*": 0.12}, "most_limiting_step": "TiO(CH3CH(CH3)O)* → TiO* + CH3CH(CH3)O*, in the dose and purge of NH3. Its barrier on the bare face is 1.96 eV. Made ten times faster both ways, it raises the growth a few cycles later from 0.028 to 0.11, the most of 19 tried that pile up no residue. Over the last 20 of 200 more cycles the mean growth is 0.11 with that haste, and 0.028 without."}}, "optB88-vdW": {"°C": [100, 150, 200, 250, 300, 350, 400], "Ti in a cycle": [0, 0, 0, 0, 0, 0, 0.12], "N in a cycle": [0, 0, 0, 0, 0, 0, 0.12], "Ti from the precursor alone, with no sink for its carbon": [0, 0, 0, 0, 0, 0, 0], "Ti from the precursor alone, if its residues can form solids, and its carbon graphite, with no barrier": [0, 0, 0, 0, 0, 0, 0.018], "C left in broken ligands by its first dose": [0.13, 0, 0, 0, 0, 0, 0], "at_400_°C_where_the_cycles_give_no_growth": {"left_on_each_nm2": {"TiO(CH3CH(CH3)O)2*": 1.7, "TiO(CH3CH(CH3)O)*": 0.14}, "most_limiting_step": "TiO(CH3CH(CH3)O)* → TiO* + CH3CH(CH3)O*, in the dose and purge of NH3. Its barrier on the bare face is 1.86 eV. Made ten times faster both ways, it raises the growth a few cycles later from 0.12 to 0.29, the most of 19 tried that pile up no residue. Over the last 20 of 200 more cycles the mean growth is 0.29 with that haste, and 0.12 without."}}, "RPBE": {"°C": [100, 150, 200, 250, 300, 350, 400], "Ti in a cycle": [0, 0, 0, 0, 0, 0, 0], "N in a cycle": [0, 0, 0, 0, 0, 0, 0], "Ti from the precursor alone, with no sink for its carbon": [0, 0, 0, 0, 0, 0, 0], "Ti from the precursor alone, if its residues can form solids, and its carbon graphite, with no barrier": [0, 0, 0, 0, 0, 0, 0], "C left in broken ligands by its first dose": [0, 0, 0, 0, 0, 0, 0], "at_400_°C_where_the_cycles_give_no_growth": {"left_on_each_nm2": {}}}, "rev-vdW-DF2, if every adsorbate crowds every other": {"50 to 350 °C": "no growth of TiN", "375 °C": "no growth of TiN, with solid C favoured", "400 °C": "no growth of TiN", "425 °C": "no growth of TiN, with solid TiO2 favoured", "450 °C": "no growth of TiN, with solid Ti6O11 favoured", "475 to 575 °C": "self-limited growth; the precursor by itself deposits more if its residues can form TiO", "600 °C": "unlimited growth, with solid Ti4O7 favoured; the precursor by itself deposits more if its residues can form TiO", "625 °C": "unlimited growth, with solid Ti3O5 favoured; the precursor by itself deposits more if its residues can form TiO"}}, "one_simulated_cycle": {"about": "Cycle 12 of rev-vdW-DF2's simulation at 425 °C, on each nm². Only the largest amounts are given.", "doses": [{"dose": "Ti(CH3CH(CH3)O)4", "gases_given_off_less_taken_up": {"CH3C(CH3)O(g)": 0.17, "Ti(CH3CH(CH3)O)4(g)": -0.17, "CH3CHCH2(g)": 0.11, "H2(g)": 0.1, "CH3CH2CH3(g)": 0.062, "H2O(g)": 0.0093}, "left_after_its_purge": {"TiO(CH3CH(CH3)O)2*": 1.9, "TiO(CH3CH(CH3)O)*": 0.074}, "change_in_solids": {}}, {"dose": "NH3", "gases_given_off_less_taken_up": {"CH3C(CH3)O(g)": 0.34, "H2(g)": 0.32, "NH3(g)": -0.21, "H2O(g)": 0.16, "N2(g)": 0.02}, "left_after_its_purge": {"TiO(CH3CH(CH3)O)2*": 1.7, "TiO(CH3CH(CH3)O)*": 0.083}, "change_in_solids": {"TiN(s)": 0.17}}]}, "simulated_window_up_to_400_°C": {"rev-vdW-DF2": "none", "r²SCAN+rVV10": "none", "optB88-vdW": "none", "RPBE": "none", "agreement": "No functional has one.", "rev-vdW-DF2, if every adsorbate crowds every other": "none", "solids_within_a_cycle": "At 425 °C rev-vdW-DF2 favours solid Ti4O7 after Ti(CH3CH(CH3)O)4, by 0.50 eV an atom. The model keeps such atoms on top, for another dose to remove, so a real film may be less pure, or that solid."}}